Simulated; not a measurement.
{"formula": "Pd4Ga", "space_group": "Fdd2", "property": "Bader charges", "method": {"name": "r²SCAN, with Bader's analysis of the density", "program": "our DFT code", "known_error": "In our tests on over 100 crystals, our DFT code's and VASP's mean charges of an element differed by 0.01 e in the median, and by about 0.3 e at most, in perchlorates, where our DFT code's match a calculation with all the electrons."}, "notes": ["Sites are numbered by element in the order of the structure's list, and are given only where an element's atoms differ by 0.05 e or more.", "A Bader charge is not an oxidation state: in a salt it's usually smaller, and in an alloy it also counts how the atoms share the space.", "Our own script averages the atoms' charges, and gives any maximum of the density on a bond between two like atoms of a non-metal or metalloid to those atoms.", "Electrons between the atoms, as in an electride, count as an atom's unless the density has a maximum there."], "structure": {"cell": {"a": 9.521, "b": 13.107, "c": 4.783}, "sites": [["Pd", "16b", 0.0345, 0.197, 0], ["Pd", "16b", 0.0384, 0.0976, 0.5037], ["Ga", "8a", 0, 0, 0.034]], "relaxed_in": "r²SCAN", "starting_structure": "a calculated one from the Alexandria database"}, "values": {"mean_charges_e": {"Pd": -0.18, "Ga": 0.71}, "charges_of_unlike_sites_e": {"Pd1": -0.2, "Pd2": -0.15}, "mean_basin_volumes_Å3": {"Pd": 15.7, "Ga": 11.9}}, "ground_state": {"method": "r²SCAN", "program": "our DFT code", "energy_above_hull_meV_per_atom": 69, "magnetic_order": "none"}, "run_times": {"this_property": ["Our DFT code, r²SCAN single point with Bader charges (10 atoms, 648 k-points): 96 s on 4 vCPUs (Intel Xeon)."]}}